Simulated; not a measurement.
{"formula": "Fe6Ni5Rh", "space_group": "Cmmm", "property": "relaxed structure and formation energy", "method": {"name": "r²SCAN", "program": "dft", "known_error": "On magnetic metals in our tests, it missed measured formation enthalpies by 0.08 eV per atom and volumes by 2% on average. Its competing phases and elements may have used any of our builds. Put on one zero, their energies agreed within 0.13 meV per atom in nine of ten, but about one magnetic run in fifty ended in another state."}, "notes": ["A learned potential took the relaxation's first steps, and DFT finished it. No distortion of lower symmetry was looked for, except any that an order of spins or orbitals brings, so the crystal may be unstable against one.", "The hull is built from a list of measured and predicted phases of these elements, in the same method. Most of those were relaxed by a learned potential and then loosely by DFT, which in a few left the potential's cell as it was.", "In our tests the cohesive energies of 22 transition metals missed by 0.4 eV per atom on average, and a compound carries its elements' errors in proportion.", "The states at the Fermi level are averaged over about 0.1 eV.", "A label such as Fe1 counts that element's sites, in the structure's order.", "The formation energy is relative to ferromagnetic bcc Fe, ferromagnetic fcc Ni and fcc Rh.", "Our list of phases has no other structure of this formula, so none was compared.", "r²SCAN puts the magnetic metals Cr, Fe and Co too low in energy beside many of their compounds, so one that has been made can seem unstable, most of all where that element is among its competing phases. In our tests, the formation energies of CoSb, Co₂P, Zr₂Co, HfCo₂, FeGe, FeSi and Cr₃Si lay about 0.1 to 0.2 eV per atom above measured ones, but those of Pt's alloys with Cr or Fe (CrPt₃, FePt, FePt₃ and Fe₃Pt) lay about as far below.", "r²SCAN can give a metal moments that are too large, or that the real one lacks, and can choose the wrong order."], "values": {"formation_energy_eV_per_atom": -0.098, "energy_above_hull_meV_per_atom": 35, "cohesive_energy_eV_per_atom": 4.82, "band_gap_eV": 0.0, "states_at_fermi_level_per_eV_per_atom": 0.7, "unenhanced_sommerfeld_coefficient_mJ_per_K2_per_mol_of_atoms": 1.65, "density_g_per_cm3": 8.78, "volume_Å3_per_atom": 11.53, "magnetic_order": "ferromagnetic", "kind_of_order_is_decided_in_this_method": true, "net_moment_μB_per_formula_unit": 21.5, "dimensions_of_bonding": 3, "is_polar": false, "nearest_neighbours_Å": {"Fe–Ni": 2.49, "Ni–Ni": 2.49, "Fe–Rh": 2.56}, "neighbours": {"Fe1": "6 Ni (4 at 2.49 and 2 at 2.59 Å), 2 Rh at 2.56 Å and 4 Fe at 2.57 Å [cuboctahedron]", "Fe2": "7 Ni at 2.49 to 2.54 Å, 4 Fe (2 at 2.52 and 2 at 2.57 Å) and 1 Rh at 2.56 Å [cuboctahedron]", "Ni1": "8 Fe (4 at 2.49 and 4 at 2.53 Å) and 4 Ni at 2.55 Å [cuboctahedron]", "Ni2": "8 Fe (4 at 2.49 and 4 at 2.51 Å) and 4 Ni at 2.55 Å [cuboctahedron]", "Ni3": "2 Ni at 2.49 Å, 8 Fe (2 at 2.49, 4 at 2.54 and 2 at 2.59 Å) and 2 Rh at 2.59 Å [cuboctahedron]", "Rh": "8 Fe at 2.56 Å and 4 Ni at 2.59 Å [cuboctahedron]"}, "shortest_distances_of_other_pairs_Å": {"Rh–Rh": 3.61}, "lowest_mixture_of_other_formulas": [{"formula": "FeNi3", "space_group": "Pm-3m", "share_of_atoms": 0.333, "formation_energy_eV_per_atom": -0.13, "structure_is_from": "the Materials Project"}, {"formula": "FeNi", "space_group": "P4/mmm", "share_of_atoms": 0.333, "formation_energy_eV_per_atom": -0.105, "structure_is_from": "the Materials Project"}, {"formula": "Fe3Rh", "space_group": "P4/mmm", "share_of_atoms": 0.333, "formation_energy_eV_per_atom": -0.165, "structure_is_from": "Alexandria"}], "energy_above_that_mixture_meV_per_atom": 35}, "structure": {"cell": {"a": 3.611, "b": 10.838, "c": 7.071}, "sites": [["Fe", "4k", 0, 0, 0.243], ["Fe", "8n", 0, 0.3309, 0.2465], ["Ni", "2b", 0.5, 0, 0], ["Ni", "4i", 0, 0.1667, 0], ["Ni", "4j", 0, 0.1708, 0.5], ["Rh", "2c", 0.5, 0, 0.5]], "relaxed_in": "r²SCAN", "before_relaxation": {"source": "a calculated one from the Alexandria database", "space_group": "Cmmm", "cell": {"a": 3.608, "b": 10.831, "c": 7.176}, "sites": [["Fe", "4k", 0, 0, 0.2435], ["Fe", "8n", 0, 0.3311, 0.2464], ["Ni", "2b", 0.5, 0, 0], ["Ni", "4i", 0, 0.1667, 0], ["Ni", "4j", 0, 0.1709, 0.5], ["Rh", "2c", 0.5, 0, 0.5]]}}, "notes_on_the_results": {"notes": ["The relaxed crystal is itself among the listed phases, one from Alexandria."]}, "run_times": {"relaxation_and_ground_state": ["The learned potential PET-OMat, first guess at the structure, which DFT may not use (12 atoms): 13 s on 4 vCPUs (Intel Xeon).", "r²SCAN single point, 8 runs (12 atoms): from 12 s (240 k-points, light settings) to 33 s (240 k-points, spin-polarised, light settings) on 4 vCPUs (AMD EPYC), summing to 3.3 min.", "r²SCAN single point, 24 runs (spin-polarised): from 11 s (12 atoms, 320 k-points, light settings) to 60 s (24 atoms, 384 k-points) on 16 vCPUs (AMD EPYC), summing to 9.4 min.", "r²SCAN relaxation, 6 runs (spin-polarised): from 19 s (12 atoms, 288 k-points, 6 steps) to 61 s (12 atoms, 750 k-points, 5 steps) on 16 vCPUs (AMD EPYC), summing to 4.0 min.", "r²SCAN single point with band energies (12 atoms, 750 k-points, bands at 275 k-points, spin-polarised): 36 s on 16 vCPUs (AMD EPYC).", "Together these used 4.0 vCPU-hours."]}}